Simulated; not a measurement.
{"material": "amorphous SiO₂/largely crystalline HfO₂ with an oxide layer of 50% Rb and 50% Tb", "family": "dipole layers between amorphous silica and largely crystalline hafnia", "design": {"dopant": "Rb", "codopant": "Tb", "share": 50}, "added_cations_1e14_per_cm2": {"Rb": 3.63, "Tb": 3.63}, "method": "Learned potentials made this structure. NEP89 quenched the two films, and PET-MAD relaxed them, and then, with every mass set to 25 u, melted the middle of the stack at 5000 K, held it at 3200 K for 4.5 ps, cooled it to 1400 K in 9 ps and then to 100 K, and relaxed it. r²SCAN in our DFT code at 500 eV (PAW, Γ point, dipole correction) then relaxed it for up to 12 steps, towards 0.12 eV/Å. Atoms tagged 0 stayed where the potentials put them, and those tagged 2 moved as one body. The undoped stacks' and crystalline oxides' values were calculated beforehand in our DFT code, with the same PAW files. A threshold shift is the vacuum step of a blank, which is the same stack with a layer of HfO₂, less this stack's. The learned potential is poor for open 4f shells, so it melted Y in place of Tb, and only the DFT relaxation tells the two apart. There Tb is trivalent, with its 4f electrons held in the core, so their levels are left out of the gap.", "check_against_measurements": "This method missed its check: for six elements, differences between mean shifts were 0.32 V off, where 0.25 was allowed and predicting no change gives 0.44. That supports a large change's direction, and not its size. The other quantities are unchecked. No measured shift was compared for Rb. No measured shift was compared for Tb.", "limits": "There is no silicon channel, gate metal or fixed charge, and the layer was put at the interface by hand. The potentials have no explicit long-range electrostatics. PET-MAD's energies favour large dipoles more than r²SCAN's do, so it probably exaggerates differences between layers. The slab's free faces can set its gap. The melt's height is fixed by an assumed volume for each oxide, which the added thickness mostly repeats.", "note": "This is one small glass. Its step scatters from glass to glass by 0.6 to 1.2 V, depending on the layer, so only the mean of many is a prediction. A state's shares are as our DFT code divides it among the atoms, and another division would give other shares.", "caution": "Some of these results are doubtful; see the notes after them.", "zero_of_the_shifts": "The blank only adds HfO₂ to HfO₂, which should shift nothing, yet its vacuum step lies 0.26 ± 0.05 V from that of the stack with no layer, for an unknown cause. So the zero of these shifts is unsure by about that much, and those from the blank were mostly more negative than the measured ones.", "threshold_shift_of_all_cells_V": {"mean": -1.155, "standard_error": 0.095, "cells": 125, "mean_from_the_stack_with_no_layer": -0.887}, "r2SCAN": {"vacuum_step_hafnia_less_silica_eV": -0.19, "slab_gap_eV": 3.769, "highest_filled_state_shares": {"Si": 0.01, "O": 0.94, "Hf": 0.04, "Rb": 0.0, "Tb": 0.01}, "lowest_empty_state_shares": {"Si": 0.3, "O": 0.6, "Hf": 0.01, "Rb": 0.06, "Tb": 0.02}, "threshold_shift_V": -1.426, "largest_force_left_eV_per_angstrom": 0.069, "dopants": {"Rb": {"effective_coordination_number": 5.7, "oxygen_bond_angstrom": 2.941, "share_of_its_oxygens_on_Si": 0.68, "share_of_its_oxygens_on_Hf": 0.37}, "Tb": {"effective_coordination_number": 5.54, "oxygen_bond_angstrom": 2.281, "share_of_its_oxygens_on_Si": 0.23, "share_of_its_oxygens_on_Hf": 0.82}}, "Si_O_Si_bridges": 44, "oxygens_on_one_Si": 8, "O_O_bonds": 0}, "structure_from_the_learned_potentials": {"cell_angstrom": [10.5, 10.5, 29.0], "elements": "Si O Si O O O O O O Si O O O O Si Si O Si O Si O O O O Si O Si Si O O Si O O Si Si Si O O O Si O Si O O O Si Si Si Si O O O O O O O O O O O Si Si O O Si O O Si O O O O Hf O O O O O O O O O O O Hf Hf Hf O Hf O O O O O Hf Hf O O Hf O Hf O O O Hf O O O O Hf Hf O O Hf O O O O Hf Hf O O Hf Hf O O Hf O O Hf O O O Hf Hf O O O Hf O Hf O Hf O Rb O Rb O Tb O Tb O Tb Tb Rb O O O O Rb", "tags": "1110101011001010111000011000011000001001101011011110011011100010000111001111212221121112122211122121222212112221222121112112111221111221122122221111111111111111", "positions_angstrom": [[6.772, 7.429, 10.63], [9.986, 2.555, 11.035], [2.184, 10.437, 9.653], [9.895, 1.526, 6.106], [3.781, 1.79, 12.572], [2.95, 8.216, 5.383], [0.993, 7.131, 11.942], [3.954, 6.67, 8.808], [8.366, 3.815, 12.484], [9.136, 2.315, 12.453], [7.539, 0.433, 5.337], [5.524, 9.154, 5.308], [9.604, 5.677, 10.875], [8.316, 4.594, 7.749], [7.33, 10.377, 11.421], [4.426, 3.384, 8.631], [4.826, 9.848, 13.786], [7.135, 4.944, 8.785], [2.0, 2.735, 10.563], [0.412, 2.685, 6.648], [1.203, 8.597, 7.295], [1.874, 0.763, 8.273], [1.94, 2.366, 6.232], [7.066, 6.572, 9.215], [9.278, 7.606, 16.658], [10.326, 4.081, 6.083], [7.068, 9.426, 5.778], [8.041, 10.284, 8.378], [0.317, 2.795, 8.277], [5.339, 8.206, 10.2], [3.445, 2.082, 11.003], [9.375, 7.399, 7.329], [2.1, 6.208, 6.878], [9.219, 7.242, 5.711], [4.06, 9.236, 6.038], [2.875, 1.327, 7.083], [9.698, 2.168, 13.967], [3.12, 4.274, 8.303], [8.546, 5.795, 5.386], [8.208, 4.968, 11.324], [7.438, 8.7, 11.528], [1.636, 7.568, 6.105], [8.466, 0.794, 12.17], [5.764, 4.244, 8.278], [7.523, 4.151, 10.128], [5.038, 0.831, 13.224], [8.265, 1.59, 6.214], [4.144, 8.239, 9.053], [0.418, 6.689, 10.543], [4.524, 3.006, 10.218], [7.525, 10.459, 9.842], [0.289, 7.352, 5.178], [3.415, 0.221, 6.039], [7.932, 7.588, 15.797], [2.735, 8.894, 9.637], [9.588, 9.929, 8.042], [7.123, 6.202, 11.709], [3.47, 0.591, 10.366], [5.972, 0.585, 11.883], [7.849, 1.303, 7.793], [10.303, 8.498, 8.092], [2.657, 5.803, 8.352], [1.48, 5.953, 9.487], [7.112, 9.356, 7.41], [8.732, 4.411, 6.205], [4.313, 8.902, 7.589], [8.168, 8.371, 5.177], [0.593, 2.17, 9.892], [0.77, 0.488, 10.291], [10.382, 7.98, 9.629], [4.19, 2.051, 7.729], [7.878, 3.098, 5.712], [4.224, 10.074, 18.384], [9.834, 3.355, 17.644], [0.632, 5.974, 19.97], [9.291, 0.898, 18.183], [0.749, 4.311, 23.822], [2.621, 0.875, 18.185], [4.25, 4.312, 23.822], [0.75, 9.56, 23.823], [9.502, 1.902, 21.813], [6.052, 8.788, 17.987], [2.58, 3.575, 18.138], [7.75, 9.559, 23.822], [7.698, 10.049, 18.535], [6.1, 1.724, 16.334], [6.035, 7.348, 19.636], [4.252, 9.56, 23.822], [2.479, 7.522, 19.705], [6.001, 9.877, 22.003], [5.999, 1.904, 21.813], [9.502, 9.877, 22.002], [0.384, 0.624, 16.1], [5.587, 1.812, 14.398], [4.237, 4.735, 18.624], [2.5, 8.41, 23.393], [4.247, 7.12, 23.76], [4.13, 7.398, 15.339], [9.501, 3.16, 23.395], [0.696, 8.502, 19.717], [4.251, 5.745, 22.292], [7.753, 4.31, 23.823], [7.753, 7.118, 23.763], [4.252, 1.87, 23.769], [9.47, 7.333, 19.692], [2.5, 4.629, 22.004], [7.756, 8.567, 19.922], [2.659, 6.125, 18.244], [9.501, 4.624, 22.0], [6.001, 3.16, 23.396], [9.501, 8.409, 23.394], [7.745, 3.26, 19.56], [0.751, 7.118, 23.767], [4.252, 0.498, 22.297], [2.495, 7.156, 21.809], [4.291, 6.024, 20.212], [0.751, 1.869, 23.768], [5.866, 5.943, 18.148], [0.855, 4.704, 18.154], [9.302, 1.765, 16.16], [2.502, 1.907, 21.814], [4.717, 0.067, 16.44], [9.555, 2.211, 19.702], [2.501, 3.162, 23.397], [9.257, 8.747, 17.878], [7.677, 0.424, 16.223], [2.466, 2.163, 19.711], [6.002, 4.627, 22.004], [6.002, 7.153, 21.811], [5.987, 2.219, 19.774], [7.798, 6.044, 20.089], [0.73, 0.821, 20.108], [5.539, 3.282, 17.794], [7.752, 0.495, 22.295], [0.75, 5.747, 22.293], [7.746, 0.766, 20.215], [4.276, 0.777, 20.145], [7.751, 1.868, 23.765], [0.752, 0.497, 22.296], [0.18, 7.838, 15.886], [7.753, 5.744, 22.293], [9.504, 7.152, 21.811], [6.001, 8.41, 23.392], [2.502, 9.881, 22.005], [10.074, 5.453, 14.121], [7.63, 3.095, 16.182], [10.277, 9.47, 13.563], [4.275, 3.34, 20.078], [7.66, 4.597, 17.839], [4.266, 8.531, 19.832], [2.283, 7.109, 16.294], [9.417, 6.269, 17.746], [5.718, 8.74, 15.606], [0.768, 10.131, 18.07], [2.534, 2.23, 15.502], [6.091, 0.855, 18.321], [2.612, 8.747, 17.879], [0.73, 3.326, 19.834], [1.261, 5.156, 16.265], [3.575, 7.698, 12.552]]}, "structure_after_r2SCAN": {"cell_angstrom": [10.5, 10.5, 29.0], "elements": "Si O Si O O O O O O Si O O O O Si Si O Si O Si O O O O Si O Si Si O O Si O O Si Si Si O O O Si O Si O O O Si Si Si Si O O O O O O O O O O O Si Si O O Si O O Si O O O O Hf O O O O O O O O O O O Hf Hf Hf O Hf O O O O O Hf Hf O O Hf O Hf O O O Hf O O O O Hf Hf O O Hf O O O O Hf Hf O O Hf Hf O O Hf O O Hf O O O Hf Hf O O O Hf O Hf O Hf O Rb O Rb O Tb O Tb O Tb Tb Rb O O O O Rb", "tags": "1110101011001010111000011000011000001001101011011110011011100010000111001111212221121112122211122121222212112221222121112112111221111221122122221111111111111111", "positions_angstrom": [[6.776, 7.457, 10.615], [9.9, 2.545, 10.898], [2.187, 10.431, 9.646], [9.895, 1.526, 6.106], [3.708, 1.77, 12.511], [2.95, 8.216, 5.383], [1.045, 7.121, 11.896], [3.954, 6.67, 8.808], [8.35, 3.838, 12.436], [9.123, 2.351, 12.351], [7.539, 0.433, 5.337], [5.524, 9.154, 5.308], [9.591, 5.707, 10.849], [8.316, 4.594, 7.749], [7.313, 10.404, 11.406], [4.426, 3.384, 8.631], [4.858, 9.831, 13.524], [7.128, 4.962, 8.775], [1.959, 2.739, 10.541], [0.412, 2.685, 6.648], [1.203, 8.597, 7.295], [1.874, 0.763, 8.273], [1.94, 2.366, 6.232], [7.066, 6.592, 9.195], [9.448, 7.708, 16.3], [10.326, 4.081, 6.083], [7.068, 9.426, 5.778], [8.041, 10.284, 8.378], [0.317, 2.795, 8.277], [5.349, 8.223, 10.168], [3.409, 2.094, 10.957], [9.375, 7.399, 7.329], [2.1, 6.208, 6.878], [9.219, 7.242, 5.711], [4.06, 9.236, 6.038], [2.875, 1.327, 7.083], [9.867, 2.25, 13.764], [3.12, 4.274, 8.303], [8.546, 5.795, 5.386], [8.192, 5.001, 11.304], [7.398, 8.727, 11.536], [1.636, 7.568, 6.105], [8.417, 0.832, 12.181], [5.764, 4.244, 8.278], [7.51, 4.176, 10.114], [5.032, 0.838, 13.046], [8.265, 1.59, 6.214], [4.139, 8.241, 9.05], [0.422, 6.69, 10.521], [4.498, 3.041, 10.219], [7.604, 10.433, 9.848], [0.289, 7.352, 5.178], [3.415, 0.221, 6.039], [8.097, 7.639, 15.449], [2.733, 8.889, 9.638], [9.588, 9.929, 8.042], [7.107, 6.23, 11.684], [3.482, 0.62, 10.29], [5.94, 0.67, 11.676], [7.849, 1.303, 7.793], [10.303, 8.498, 8.092], [2.657, 5.803, 8.352], [1.463, 5.946, 9.457], [7.112, 9.356, 7.41], [8.732, 4.411, 6.205], [4.313, 8.902, 7.589], [8.168, 8.371, 5.177], [0.575, 2.151, 9.854], [0.779, 0.475, 10.293], [10.382, 7.989, 9.624], [4.19, 2.051, 7.729], [7.878, 3.098, 5.712], [4.384, 10.179, 18.019], [10.005, 3.454, 17.281], [0.793, 6.079, 19.602], [9.465, 0.987, 17.846], [0.914, 4.436, 23.436], [2.8, 0.984, 17.802], [4.415, 4.436, 23.436], [0.915, 9.685, 23.437], [9.667, 2.027, 21.427], [6.227, 8.872, 17.632], [2.747, 3.678, 17.773], [7.915, 9.684, 23.436], [7.86, 10.155, 18.174], [6.27, 1.804, 16.017], [6.201, 7.454, 19.261], [4.416, 9.684, 23.436], [2.654, 7.63, 19.333], [6.166, 10.002, 21.617], [6.164, 2.029, 21.427], [9.666, 10.001, 21.616], [0.554, 0.723, 15.746], [5.668, 1.868, 14.113], [4.399, 4.844, 18.245], [2.665, 8.534, 23.007], [4.412, 7.244, 23.374], [4.354, 7.364, 15.056], [9.666, 3.285, 23.009], [0.86, 8.597, 19.341], [4.416, 5.87, 21.906], [7.918, 4.435, 23.437], [7.918, 7.243, 23.377], [4.417, 1.995, 23.384], [9.636, 7.442, 19.322], [2.665, 4.754, 21.618], [7.926, 8.68, 19.562], [2.801, 6.219, 17.884], [9.666, 4.749, 21.614], [6.166, 3.284, 23.01], [9.666, 8.534, 23.008], [7.91, 3.367, 19.162], [0.916, 7.243, 23.381], [4.417, 0.622, 21.911], [2.66, 7.28, 21.423], [4.447, 6.146, 19.822], [0.916, 1.994, 23.382], [6.023, 6.052, 17.771], [1.021, 4.81, 17.808], [9.466, 1.855, 15.876], [2.667, 2.032, 21.429], [4.906, 0.13, 16.095], [9.723, 2.324, 19.34], [2.666, 3.286, 23.011], [9.407, 8.846, 17.505], [7.843, 0.499, 15.914], [2.639, 2.268, 19.334], [6.167, 4.752, 21.619], [6.166, 7.278, 21.425], [6.15, 2.337, 19.405], [7.964, 6.151, 19.689], [0.908, 0.939, 19.723], [5.701, 3.382, 17.415], [7.917, 0.62, 21.909], [0.915, 5.871, 21.907], [7.909, 0.888, 19.838], [4.436, 0.904, 19.765], [7.916, 1.993, 23.379], [0.917, 0.622, 21.91], [0.336, 7.957, 15.513], [7.918, 5.869, 21.907], [9.669, 7.277, 21.425], [6.166, 8.535, 23.007], [2.667, 10.006, 21.62], [10.156, 5.512, 13.933], [7.796, 3.166, 15.809], [10.646, 9.674, 13.278], [4.449, 3.469, 19.707], [7.818, 4.718, 17.453], [4.436, 8.652, 19.467], [2.44, 7.196, 15.934], [9.61, 6.37, 17.363], [5.919, 8.74, 15.308], [0.944, 10.226, 17.707], [2.654, 2.427, 15.215], [6.246, 0.947, 17.973], [2.788, 8.836, 17.508], [0.899, 3.44, 19.462], [1.442, 5.223, 15.904], [3.686, 7.432, 12.428]]}, "notes_on_the_results": {"known_limit": "Where our DFT code holds a lanthanide's 4f shell in the core, it uses pslibrary's PAW files with an added f projector. That projector was set by agreement with VASP, so a repeat in VASP isn't wholly independent. "}, "run_times": ["melt and quench of 2 cells with the learned potential PET-MAD, 64 runs (160 atoms): 2,003 to 4,885 s each on 4 vCPUs (AMD EPYC, Intel Xeon).", "r²SCAN relaxation in our DFT code, 125 runs (160 atoms): 117 to 984 s each on 16 vCPUs (AMD EPYC, Intel Xeon).", "HSE06 single point in our DFT code, 4 runs (160 atoms): 508 to 634 s each on 16 vCPUs (AMD EPYC)."]}